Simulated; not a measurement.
{"formula": "CdZn3Se4", "space_group": "P-4m2", "property": "lattice thermal conductivity", "of": {"temperature_K": 300}, "method": {"name": "the phonons' Boltzmann equation with three-phonon, four-phonon and isotope scattering, and wave-like tunnelling between branches, on forces from r²SCAN+rVV10", "program": "The DFT code, phono3py 4.13 and FourPhonon 1.3, with our own scripts for the force constants", "known_error": "In our test of r²SCAN near 300 K on 44 crystals that are bonded in three dimensions, it lay typically 13% above single crystals' measured values and 50% above polycrystals', and one in ten was off by a factor of 2."}, "notes": ["Cd and Zn are ordered here on sites with like surroundings, over which a real sample may mix them at random. The conductivity is the ordered model's. Scattering by disorder is left out, so the disordered alloy's may be several times lower, above all where it mixes unlike masses.", "The conductivity is a mean over directions, for the perfect lattice as it is at 0 K, whether or not that survives to this temperature.", "The force constants were fitted to the forces in 140 randomly displaced supercells, with Born charges found by perturbation theory with r²SCAN.", "The strongest bonds set the cubic forces' share, which says little of a loosely held atom.", "The carriers' medians are weighted by the heat that each mode carries, and that of the free path needn't be the product of the other two. These medians follow whichever modes still carry the heat, so more scattering can raise them.", "Branches are counted from the lowest at each wavevector.", "The phonons' mesh has 1,445 wavevectors, and a listed mode's share of the heat is that of all its equivalent wavevectors together. The modes nearest Γ also stand for the longer waves that the mesh misses, so their shares, and those of the lowest frequencies, depend on the mesh. The four-phonon rates are sampled at random, so the lifetime and share of a mode that is scattered mostly that way can be far off.", "Tunnelling between branches is in the conductivity, and is left out of the shares of the heat and of the medians. Tunnelling isn't calculated again for any figure in grains, with one isotope or without four-phonon scattering.", "The grains' walls are taken to scatter every phonon.", "Wavevectors q are in the reciprocal axes of the conventional cell.", "The remaining notes are on the crystal's structure and ground state.", "The gap in r²SCAN+rVV10 is typically 20 to 30% too narrow, by our tests."], "values": {"conductivity_W_per_m_K": 7.3, "conductivity_by_axis_W_per_m_K": {"a": 8.1, "b": 8.1, "c": 5.8}, "isotopically_pure_conductivity_W_per_m_K": 7.5, "conductivity_in_100_nm_grains_W_per_m_K": 3.8, "lattice_thermal_diffusivity_mm2_per_s": 4.4, "isochoric_heat_capacity_MJ_per_m3_K": 1.66, "heat_carriers": {"median_free_path_nm": 95, "median_speed_km_per_s": 2.0, "median_lifetime_ps": 49, "percent_of_heat_capacity_that_carries_half_the_heat": 0.97}, "frequency_below_which_heat_is_carried_cm-1": {"50%": 35, "90%": 95}, "percent_of_heat_by_frequency_cm-1": {"0 to 20": 15, "20 to 40": 41, "40 to 60": 16, "60 to 80": 11, "80 to 100": 8, "100 to 120": 4, "over 120": 5}, "percent_of_heat_by_branch": {"1": 22, "2": 22, "3": 20, "4": 5, "5": 6, "6": 2, "7 to 24": 23}, "modes_that_carry_the_most_heat": [{"branch": 3, "at": "q = (1/17, 0, 0)", "equivalent_wavevectors": 4, "frequency_cm-1": 21, "speed_km_per_s": 4.3, "lifetime_ps": 200, "percent_of_heat": 5.3}, {"branch": 3, "at": "q = (1/17, 0, 1/5)", "equivalent_wavevectors": 8, "frequency_cm-1": 33, "speed_km_per_s": 4.2, "lifetime_ps": 75, "percent_of_heat": 3.6}, {"branch": 3, "at": "q = (0, 0, 1/5)", "equivalent_wavevectors": 2, "frequency_cm-1": 23, "speed_km_per_s": 4.0, "lifetime_ps": 190, "percent_of_heat": 2.6}, {"branch": 3, "at": "q = (1/17, 1/17, 0)", "equivalent_wavevectors": 4, "frequency_cm-1": 27, "speed_km_per_s": 3.8, "lifetime_ps": 140, "percent_of_heat": 2.5}, {"branch": 1, "at": "q = (1/17, 0, 1/5)", "equivalent_wavevectors": 8, "frequency_cm-1": 15, "speed_km_per_s": 2.1, "lifetime_ps": 170, "percent_of_heat": 2.1}, {"branch": 2, "at": "q = (1/17, 0, 1/5)", "equivalent_wavevectors": 8, "frequency_cm-1": 15, "speed_km_per_s": 2.0, "lifetime_ps": 180, "percent_of_heat": 2.1}, {"branch": 2, "at": "q = (1/17, 0, 0)", "equivalent_wavevectors": 4, "frequency_cm-1": 12, "speed_km_per_s": 2.5, "lifetime_ps": 240, "percent_of_heat": 2.1}, {"branch": 2, "at": "q = (2/17, 1/17, 1/5)", "equivalent_wavevectors": 16, "frequency_cm-1": 27, "speed_km_per_s": 2.5, "lifetime_ps": 79, "percent_of_heat": 2.1}], "heat_capacity_weighted_anharmonic_linewidth_percent_of_frequency": 1.5, "cubic_forces_at_classical_thermal_displacements_percent_of_harmonic": 22, "four_phonon_percent_of_heat_carrying_phonons_scattering": 17, "tunnelling_percent_of_conductivity": 1}, "structure": {"cell": {"a": 4.051, "c": 11.604}, "sites": [["Cd", "1a", 0, 0, 0], ["Zn", "1d", 0, 0, 0.5], ["Zn", "2f", 0.5, 0.5, 0.2616], ["Se", "2g", 0, 0.5, 0.1432], ["Se", "2g", 0, 0.5, 0.6192]], "relaxed_in": "r²SCAN+rVV10", "starting_structure": "a calculated one from the Alexandria database"}, "ground_state": {"method": "r²SCAN+rVV10", "program": "dft", "energy_above_hull_meV_per_atom": 10, "magnetic_order": "none"}, "notes_on_the_results": {"notes": ["The conductivity would be 22% higher without four-phonon scattering, and 2% lower in the relaxation-time approximation.", "Our own correction for the longest sound waves, which phono3py's mesh samples poorly, gives 12% of the conductivity.", "A separate calculation of its harmonic spectrum, by frozen waves, found no imaginary mode at its own wavevectors."]}, "run_times": {"this_property": ["Drawing of randomly displaced supercells: 1 s on 4 vCPUs (AMD EPYC).", "r²SCAN+rVV10 single point, 116 runs: from 7 s (24 atoms, 16 k-points) to 25 s (40 atoms, 18 k-points) on 16 vCPUs (AMD EPYC), summing to 24 min.", "r²SCAN+rVV10 single point, 28 runs (24 atoms, 12 k-points): 20 to 27 s each on 4 vCPUs (AMD EPYC), summing to 11 min.", "r²SCAN DFPT permittivity and Born charges with their ground state (8 atoms, 100 k-points, 324-point k-mesh for the density and further k-points of its own for the field's response): 48 s on 16 vCPUs (AMD EPYC).", "phono3py and FourPhonon, phonon Boltzmann transport with three-phonon scattering and randomly sampled four-phonon processes, after a fit of force constants to given forces (8 atoms, 1,445 three-phonon q-points): 3.3 min on 16 vCPUs (Intel Xeon).", "Together these used 8.2 vCPU-hours."]}}